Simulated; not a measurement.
{"guest": "C", "face": "Ir(100)", "about": "C on the face and between the atoms under it. That bears on whether it gathers at the face of a growing film of Ir, or is buried in it. The real clean face rebuilds into a denser layer, for which this cell has no room.", "coverage": "1 C atom in the cell, or 1.7 on each nm²", "method": "Plane-wave PAW DFT in VASP 6.6.1, with its usual datasets at 450 eV. rev-vdW-DF2 made the structures, from the proposals of the learned potential PET-MAD. RPBE, BEEF-vdW and r²SCAN+rVV10 are single points on those, with all lengths scaled to each one's own lattice. The face is an ideal one, in a small cell with no other defect, and energies are electronic unless they say otherwise. The slab is Ir48, 9.6 Å thick with its lowest 16 atoms held, in a cell of 0.60 nm² by 23.2 Å. Its k-mesh is 3×3 for structures and 5×5 for energies, which are extrapolated from a Gaussian smearing of 0.2 eV, and have a dipole correction. The slab's runs have no spin, and each state was tested for a magnet from one start in rev-vdW-DF2. Against rev-vdW-DF2's, lengths are +0.7% in RPBE, +0.6% in BEEF-vdW, -0.4% in r²SCAN+rVV10. A depth is measured from the surface that a ball of radius 4 Å traces as it rolls over the film's nuclei. An atom is on the face where that is negative, shallow down to 2.15 Å, and deep from there to 4.3 Å.", "search": "PET-MAD relaxed 52 starts of the atom, on the face and under it, and found 7 minima that leave the other atoms on their sites. DFT relaxed the lowest few of each zone, and also started in up to three shallow holes where PET-MAD has no minimum. A zone's state is the lowest that ended there. Any structure in which whole planes of the film had slid was set aside, even if lower, since these values are for the unfaulted film. PET-MAD then tried 96 bands between near minima, and 48 pushes of the atom. A top is the highest saddle that DFT converged on the lowest route that was found between two states, and was followed down on both sides. A route may begin at any site on the face whose depth is less than −0.8 Å, since moves along the face are taken to be easier. A lower state or route may exist, and a hop this near the face needn't have the bulk's barrier. Last, as a test, each buried state with a film atom over 0.6 Å off its clean site was shaken at random, by about 0.08 Å an atom, and relaxed again. One such shake can miss an unstable state.", "known_errors": ["Our check against measurements, mostly quoted ones, had only lone atoms in pure metals, with no halogen and only two on a lattice site. It added the interstitials' zero-point energies. For the deepest H's energy against the enthalpy of solution in the bulk, in 14 cases (H), rev-vdW-DF2 was off by a mean 0.11 eV (24% of their mean size), and by 21% in the changes between them, which met our mark. The first figure is 42% in RPBE, 52% in BEEF-vdW and 23% in r²SCAN+rVV10. For the face's state against the deepest, beside the enthalpy of segregation, in 15 cases (C, S, Si and H), rev-vdW-DF2 was off by a mean 0.29 eV (23% of their mean size), and by 56% in the changes between them, which missed our mark. The first figure is 25% in RPBE, 25% in BEEF-vdW and 30% in r²SCAN+rVV10. Those on a lattice site were off by 0.70 eV (50%) and 0.75 eV (79%), against measurements that we had marked beforehand as weak.", "For the barriers against measured ones, most of which are of diffusion in the bulk and were set beside the inner hop's, in 15 cases (C, H, N and O), rev-vdW-DF2 was off by a mean 0.24 eV (18% of their mean size), and by 34% in the changes between them, which missed our mark. The first figure is 17% in RPBE, 19% in BEEF-vdW and 19% in r²SCAN+rVV10.", "In random samples, the differences between a case's states and tops moved by a mean 0.01 eV (1% of their mean size) and at most 0.10 eV, in 174 cases, with two more k-points each way in rev-vdW-DF2. Lone atoms' formation energies then moved by a mean 0.01 eV (1% of their mean size) and at most 0.14 eV, in 171 cases. The Bader charges' grid wasn't tested.", "Our DFT code, a second code with its own datasets, differed on the energies between states and tops by a mean 0.02 eV (1% of their mean size) and at most 0.14 eV, in 122 cases, and in r²SCAN+rVV10 by a mean 0.02 eV (1% of their mean size) and at most 0.15 eV, in 122 cases. It didn't repeat the formation energies.", "On lattice sites, a larger slab moved those differences in rev-vdW-DF2 by a mean 0.11 eV (13% of their mean size) and at most 0.53 eV, in 18 cases, and the formation energies by a mean 0.09 eV (5% of their mean size) and at most 0.59 eV, in 20 cases.", "Between the atoms, a larger slab moved those differences in rev-vdW-DF2 by a mean 0.08 eV (4% of their mean size) and at most 0.37 eV, in 9 cases, and the formation energies by a mean 0.05 eV (4% of their mean size) and at most 0.20 eV, in 9 cases.", "With three times the starts, on the same potential, 1 of 119 states and 1 of 15 tops were new or over 0.05 eV lower."], "states": {"on the face": {"formation_energy_eV": {"from": "CH4 less 2 H2, in the gas", "rev-vdW-DF2": 0.9, "RPBE": 1.24, "BEEF-vdW": 1.05, "r²SCAN+rVV10": 0.96, "range": "0.34 eV, 33% of their mean size", "signs": "agree"}, "in_rev-vdW-DF2": {"depth_Å": -1.06, "height_over_the_clean_face's_outermost_atoms_Å": 0.67, "nearest_neighbours_Å": {"Ir": [2.05, 2.05, 2.05, 2.05]}, "bader_charge_e": -0.53, "largest_move_of_a_film_atom_Å": 0.09, "strain_energy_of_the_film_without_its_guests_on_the_structures_mesh_eV": 0.28, "wavenumbers_cm-1": "347 502 503", "it_and_its_neighbours_Å": "C 0.00 0.00 0.67; Ir 0.00 1.96 0.08; Ir 1.96 0.00 0.08; Ir -1.96 0.00 0.08; Ir 0.00 -1.96 0.08"}}, "shallow": {"formation_energy_eV": {"from": "CH4 less 2 H2, in the gas", "rev-vdW-DF2": 3.43, "RPBE": 3.71, "BEEF-vdW": 3.39, "r²SCAN+rVV10": 3.67, "range": "0.32 eV, 9% of their mean size", "signs": "agree"}, "energy_over_that_on_the_face_eV": {"rev-vdW-DF2": 2.53, "RPBE": 2.47, "BEEF-vdW": 2.35, "r²SCAN+rVV10": 2.72, "range": "0.37 eV, 15% of their mean size", "signs": "agree"}, "in_rev-vdW-DF2": {"depth_Å": 1.18, "height_over_the_clean_face's_outermost_atoms_Å": -0.93, "nearest_neighbours_Å": {"Ir": [1.88, 2.07, 2.1, 2.1, 2.18]}, "bader_charge_e": -0.41, "largest_move_of_a_film_atom_Å": 1.01, "strain_energy_of_the_film_without_its_guests_on_the_structures_mesh_eV": 2.07, "wavenumbers_cm-1": "378 449 757", "it_and_its_neighbours_Å": "C 0.00 0.00 -0.93; Ir -0.54 0.00 0.87; Ir 1.89 0.00 -1.77; Ir -0.04 -1.92 -1.79; Ir -0.04 1.92 -1.79; Ir -1.99 0.00 -1.83"}}, "deep": {"formation_energy_eV": {"from": "CH4 less 2 H2, in the gas", "rev-vdW-DF2": 3.37, "RPBE": 3.67, "BEEF-vdW": 3.38, "r²SCAN+rVV10": 3.71, "range": "0.34 eV, 10% of their mean size", "signs": "agree"}, "energy_over_that_on_the_face_eV": {"rev-vdW-DF2": 2.47, "RPBE": 2.43, "BEEF-vdW": 2.33, "r²SCAN+rVV10": 2.75, "range": "0.42 eV, 17% of their mean size", "signs": "agree"}, "in_rev-vdW-DF2": {"depth_Å": 3.31, "height_over_the_clean_face's_outermost_atoms_Å": -3.69, "nearest_neighbours_Å": {"Ir": [2.04, 2.04, 2.04, 2.04, 2.06, 2.09]}, "bader_charge_e": -0.57, "largest_move_of_a_film_atom_Å": 0.2, "strain_energy_of_the_film_without_its_guests_on_the_structures_mesh_eV": 0.85, "wavenumbers_cm-1": "528 610 611", "it_and_its_neighbours_Å": "C 0.00 0.00 -3.69; Ir 2.04 0.00 -3.72; Ir -2.04 0.00 -3.72; Ir 0.00 -2.04 -3.72; Ir 0.00 2.04 -3.72; Ir 0.00 0.00 -1.63; Ir 0.00 0.00 -5.78"}}}, "barriers": {"rates": "By transition-state theory for one atom, at kT/h over the highest in free energy of the top and the two states, with no tunnelling or count of equivalent paths. Only that atom vibrates, harmonically and as in rev-vdW-DF2, with modes under 50 cm⁻¹ raised to that. At a top it has the two modes across its own motion.", "°C": [200, 300, 400], "from the face to the shallow state": {"route": "PET-MAD's route has 1 saddle.", "inward": {"barrier_eV": {"rev-vdW-DF2": 2.63, "RPBE": 2.56, "BEEF-vdW": 2.46, "r²SCAN+rVV10": 2.79, "range": "0.33 eV, 13% of their mean size"}, "rev-vdW-DF2_zero_point_change_to_the_top_eV": -0.01, "rev-vdW-DF2_prefactor_at_300_°C_per_s": "6.8e+12", "log10_rate_constant_per_s": {"rev-vdW-DF2": [-15.1, -10.2, -6.8], "RPBE": [-14.3, -9.6, -6.2], "BEEF-vdW": [-13.3, -8.8, -5.5], "r²SCAN+rVV10": [-16.8, -11.6, -7.9], "range": [3.5, 2.8, 2.4]}}, "outward": {"barrier_eV": {"rev-vdW-DF2": 0.1, "RPBE": 0.09, "BEEF-vdW": 0.12, "r²SCAN+rVV10": 0.07, "range": "0.05 eV, of values near zero"}, "rev-vdW-DF2_zero_point_change_to_the_top_eV": -0.02, "rev-vdW-DF2_prefactor_at_300_°C_per_s": "8.1e+12", "log10_rate_constant_per_s": {"rev-vdW-DF2": [12.1, 12.2, 12.4], "RPBE": [12.1, 12.3, 12.4], "BEEF-vdW": [11.9, 12.1, 12.2], "r²SCAN+rVV10": [12.4, 12.5, 12.6], "range": [0.5, 0.4, 0.4]}}, "top_in_rev-vdW-DF2": {"depth_Å": 0.81, "height_over_the_clean_face's_outermost_atoms_Å": -0.68, "nearest_neighbours_Å": {"Ir": [1.86, 2.0, 2.08]}, "bader_charge_e": -0.4, "largest_move_of_a_film_atom_Å": 1.13, "strain_energy_of_the_film_without_its_guests_on_the_structures_mesh_eV": 2.17, "wavenumbers_cm-1": "356 853", "it_and_its_neighbours_Å": "C 0.00 0.00 -0.68; Ir -0.17 0.92 0.93; Ir -0.18 -1.65 -1.78; Ir 1.73 0.31 -1.78"}, "minima_on_its_two_sides_in_rev-vdW-DF2": {"outer": {"is": "on the face", "depth_Å": -1.06, "eV_against_the_top_on_the_structures_mesh": -2.61}, "inner": {"is": "shallow", "depth_Å": 1.21, "eV_against_the_top_on_the_structures_mesh": -0.11}}}, "from the shallow state to the deep state": {"route": "PET-MAD's route has 3 saddles, of which DFT tried the highest 2. DFT tried the tops of 3 routes.", "inward": {"barrier_eV": {"rev-vdW-DF2": 1.78, "RPBE": 1.73, "BEEF-vdW": 1.74, "r²SCAN+rVV10": 1.9, "range": "0.17 eV, 10% of their mean size"}, "rev-vdW-DF2_zero_point_change_to_the_top_eV": 0.01, "rev-vdW-DF2_prefactor_at_300_°C_per_s": "5.5e+12", "log10_rate_constant_per_s": {"rev-vdW-DF2": [-6.3, -3.0, -0.7], "RPBE": [-5.8, -2.5, -0.3], "BEEF-vdW": [-5.9, -2.6, -0.3], "r²SCAN+rVV10": [-7.6, -4.0, -1.5], "range": [1.8, 1.5, 1.2]}}, "outward": {"barrier_eV": {"rev-vdW-DF2": 1.85, "RPBE": 1.77, "BEEF-vdW": 1.76, "r²SCAN+rVV10": 1.87, "range": "0.11 eV, 6% of their mean size"}, "rev-vdW-DF2_zero_point_change_to_the_top_eV": -0.01, "rev-vdW-DF2_prefactor_at_300_°C_per_s": "7.0e+12", "log10_rate_constant_per_s": {"rev-vdW-DF2": [-6.8, -3.4, -0.9], "RPBE": [-6.0, -2.7, -0.4], "BEEF-vdW": [-5.9, -2.6, -0.3], "r²SCAN+rVV10": [-7.0, -3.5, -1.1], "range": [1.1, 0.9, 0.8]}}, "top_in_rev-vdW-DF2": {"depth_Å": 2.13, "height_over_the_clean_face's_outermost_atoms_Å": -2.31, "nearest_neighbours_Å": {"Ir": [1.87, 1.88, 1.88]}, "bader_charge_e": -0.43, "largest_move_of_a_film_atom_Å": 0.33, "strain_energy_of_the_film_without_its_guests_on_the_structures_mesh_eV": 1.73, "wavenumbers_cm-1": "811 855", "it_and_its_neighbours_Å": "C 0.00 0.00 -2.31; Ir 0.63 -0.63 -3.96; Ir 0.57 1.66 -1.65; Ir -1.66 -0.57 -1.65"}, "minima_on_its_two_sides_in_rev-vdW-DF2": {"outer": {"is": "shallow", "depth_Å": 1.75, "eV_against_the_top_on_the_structures_mesh": -1.75}, "inner": {"is": "deep", "depth_Å": 2.5, "eV_against_the_top_on_the_structures_mesh": -0.9}}}}, "run_times": ["rev-vdW-DF2 single points on a crystal at several volumes in VASP (1 atoms): 359 s on 16 vCPUs (AMD EPYC).", "RPBE single points on a crystal at several volumes in VASP (1 atoms): 35 s on 16 vCPUs (AMD EPYC).", "BEEF-vdW single points on a crystal at several volumes in VASP (1 atoms): 226 s on 16 vCPUs (Intel Xeon).", "r²SCAN+rVV10 single points on a crystal at several volumes in VASP (1 atoms): 80 s on 16 vCPUs (AMD EPYC).", "a search with the learned potential PET-MAD, 6 runs (48 to 49 atoms): 15 to 6,338 s each on 16 vCPUs (AMD EPYC, Intel Xeon).", "rev-vdW-DF2 relaxation of a slab in VASP, with the learned potential PET-MAD choosing the steps, 10 runs (48 to 49 atoms): 399 to 1,899 s each on 16 vCPUs (AMD EPYC).", "rev-vdW-DF2 single point on a slab in VASP, with Bader's charges by critic2, 7 runs (48 to 49 atoms): 277 to 765 s each on 16 vCPUs (AMD EPYC).", "RPBE, BEEF-vdW and r²SCAN+rVV10 single points on a slab in VASP, 6 runs (48 to 49 atoms): 1,868 to 2,903 s each on 16 vCPUs (AMD EPYC, Intel Xeon).", "rev-vdW-DF2 test for spin in VASP (48 atoms): 1,022 s on 16 vCPUs (AMD EPYC).", "rev-vdW-DF2 test for spin, force constants of a guest, and single point without it in VASP, 5 runs (49 atoms): 1,303 to 4,414 s each on 16 vCPUs (AMD EPYC, Intel Xeon).", "rev-vdW-DF2 search for a saddle in VASP, with the learned potential PET-MAD choosing the steps, 8 runs (49 atoms): 633 to 2,276 s each on 16 vCPUs (AMD EPYC, Intel Xeon).", "rev-vdW-DF2 relaxations from a saddle's two sides in VASP, with the learned potential PET-MAD choosing the steps, 3 runs (49 atoms): 2,226 to 2,622 s each on 16 vCPUs (AMD EPYC, Intel Xeon).", "rev-vdW-DF2 band between two minima in VASP, with the learned potential PET-MAD choosing the steps (49 atoms): 1,368 s on 32 vCPUs (Intel Xeon).", "rev-vdW-DF2 relaxation of a molecule, and its single points in four functionals, in VASP, 2 runs (2 to 5 atoms): 132 to 153 s each on 16 vCPUs (AMD EPYC)."]}